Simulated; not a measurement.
{"material": "amorphous SiO₂/largely crystalline HfO₂ with an oxide layer of 75% Sn and 25% Tc", "family": "dipole layers between amorphous silica and largely crystalline hafnia", "design": {"dopant": "Tc", "codopant": "Sn", "share": 75}, "added_cations_1e14_per_cm2": {"Sn": 5.44, "Tc": 1.81}, "method": "Learned potentials made this structure. NEP89 quenched the two films, and PET-MAD relaxed them, and then, with every mass set to 25 u, melted the middle of the stack at 5000 K, held it at 3200 K for 4.5 ps, cooled it to 1400 K in 9 ps and then to 100 K, and relaxed it. r²SCAN at 500 eV (PAW, Γ point, dipole correction) then relaxed it for up to 12 steps, towards 0.12 eV/Å. Atoms tagged 0 stayed where the potentials put them, and those tagged 2 moved as one body. The undoped stacks' and crystalline oxides' values were calculated beforehand in the DFT code, with the same PAW files. A threshold shift is the vacuum step of a blank, which is the same stack with a layer of HfO₂, less this stack's. In trials with Tc alone, no chain of bonds joined the silica to the hafnia in 8 of 11 cells. The shift of such a cell is that of two separate faces with the oxide between them, and not of a bonded gate stack.", "check_against_measurements": "This method missed its check: for six elements, differences between mean shifts were 0.32 V off, where 0.25 was allowed and predicting no change gives 0.44. That supports a large change's direction, and not its size. The other quantities are unchecked. No measured shift was compared for Sn. No measured shift was compared for Tc.", "limits": "There is no silicon channel, gate metal or fixed charge, and the layer was put at the interface by hand. The potentials have no explicit long-range electrostatics. PET-MAD's energies favour large dipoles more than r²SCAN's do, so it probably exaggerates differences between layers. The slab's free faces can set its gap. The melt's height is fixed by an assumed volume for each oxide, which the added thickness mostly repeats.", "note": "This is one small glass. Its step scatters from glass to glass by 0.6 to 1.2 V, depending on the layer, so only the mean of many is a prediction. A state's shares are as the DFT code divides it among the atoms, and another division would give other shares.", "zero_of_the_shifts": "The blank only adds HfO₂ to HfO₂, which should shift nothing, yet its vacuum step lies 0.26 ± 0.05 V from that of the stack with no layer, for an unknown cause. So the zero of these shifts is unsure by about that much, and those from the blank were mostly more negative than the measured ones.", "threshold_shift_of_all_cells_V": {"mean": 0.016, "standard_error": 0.079, "cells": 110, "mean_from_the_stack_with_no_layer": 0.303}, "left_out_of_the_mean_because": "the gap was under 0.2 eV", "r2SCAN": {"vacuum_step_hafnia_less_silica_eV": -1.833, "slab_gap_eV": 0.028, "highest_filled_state_shares": {"O": 0.33, "Si": 0.0, "Hf": 0.03, "Sn": 0.01, "Tc": 0.63}, "lowest_empty_state_shares": {"O": 0.46, "Si": 0.01, "Hf": 0.01, "Sn": 0.0, "Tc": 0.51}, "threshold_shift_V": 0.011, "largest_force_left_eV_per_angstrom": 0.176, "dopants": {"Sn": {"effective_coordination_number": 4.77, "oxygen_bond_angstrom": 2.007, "share_of_its_oxygens_on_Si": 0.32, "share_of_its_oxygens_on_Hf": 0.36}, "Tc": {"effective_coordination_number": 4.29, "oxygen_bond_angstrom": 1.815, "share_of_its_oxygens_on_Si": 0.1, "share_of_its_oxygens_on_Hf": 0.6}}, "Si_O_Si_bridges": 42, "oxygens_on_one_Si": 12, "O_O_bonds": 1}, "structure_from_the_learned_potentials": {"cell_angstrom": [10.5, 10.5, 30.0], "elements": "O O Si O O O O O O Si Si Si Si O O Si O Si O O O Si Si O O Si O O Si O O O O Si O Si Si O O Si O O O O O O O O Si O O O Si O O O O Si Si Si Si O Si Si O O O O O Si O O Hf O O Hf O Hf Hf O O O Hf Hf O O Hf O Hf O Hf O O O Hf O Hf O O O O O Hf O O O O O O O O O O O O O O O O Hf O O Hf Hf O O O Hf O O Hf Hf O O O Hf O O Hf Hf O Hf Hf Hf O O O O Sn O Sn Sn O O O O O O Sn O Sn O O Sn O Tc O Tc O O O", "tags": "110010010100100011101110111010101001111001101001011001010110000100111010212121212121211122222212111112212222111211112111111211222211222212212122111111111111111111111111111", "positions_angstrom": [[7.374, 1.667, 12.459], [4.368, 8.62, 9.845], [0.344, 5.976, 6.16], [9.718, 9.804, 5.349], [1.774, 3.759, 12.657], [4.152, 6.838, 7.847], [7.251, 0.693, 5.233], [8.512, 3.391, 10.755], [0.529, 8.757, 7.468], [9.26, 7.283, 12.12], [0.458, 9.596, 8.84], [3.5, 6.407, 6.42], [4.788, 5.107, 11.368], [6.832, 5.11, 6.71], [0.654, 3.058, 7.892], [5.507, 4.121, 6.579], [7.09, 10.121, 9.739], [1.54, 3.78, 17.153], [7.931, 5.483, 9.128], [6.113, 8.684, 7.853], [2.928, 2.262, 8.799], [4.237, 3.105, 9.293], [7.848, 4.871, 10.631], [4.323, 5.068, 5.964], [0.264, 7.223, 11.416], [1.261, 8.501, 11.446], [3.317, 3.208, 14.794], [5.189, 3.599, 8.087], [1.312, 2.055, 8.952], [5.562, 2.706, 5.707], [6.31, 4.738, 11.048], [8.28, 10.356, 7.437], [3.198, 0.126, 15.005], [6.818, 10.139, 8.12], [4.544, 0.043, 5.317], [1.105, 2.393, 12.107], [3.004, 4.251, 13.609], [5.255, 9.351, 12.262], [9.538, 9.134, 9.444], [5.759, 1.071, 5.87], [3.595, 9.379, 7.468], [4.679, 6.721, 11.538], [5.238, 2.069, 10.13], [9.48, 6.137, 7.09], [1.235, 0.716, 19.237], [8.721, 3.647, 7.441], [3.735, 7.748, 5.458], [1.521, 9.13, 9.972], [0.486, 8.895, 5.834], [10.029, 2.376, 12.647], [2.656, 2.608, 17.281], [1.92, 6.02, 6.638], [4.563, 8.34, 8.272], [9.134, 0.711, 10.881], [1.916, 9.595, 5.389], [3.87, 4.427, 10.183], [0.292, 7.362, 5.264], [4.348, 8.302, 11.432], [8.507, 9.772, 10.49], [8.717, 0.44, 5.965], [3.476, 9.358, 5.839], [0.119, 4.393, 5.682], [10.071, 3.192, 6.676], [8.722, 2.064, 11.685], [9.642, 1.796, 5.964], [0.574, 0.648, 8.464], [2.8, 8.447, 12.062], [0.518, 9.394, 12.581], [4.372, 4.387, 12.74], [8.234, 5.179, 7.578], [8.407, 8.634, 11.662], [5.866, 0.78, 7.466], [6.569, 5.934, 23.24], [0.456, 3.385, 15.892], [4.82, 7.048, 22.949], [6.539, 7.017, 19.356], [6.568, 4.562, 24.712], [4.739, 4.486, 20.646], [1.322, 3.271, 24.34], [5.463, 2.563, 17.235], [3.071, 4.562, 24.711], [6.7, 0.414, 21.176], [8.321, 8.521, 24.336], [3.074, 1.484, 18.972], [1.323, 9.776, 22.753], [5.534, 1.238, 14.471], [8.237, 4.339, 20.502], [8.348, 2.976, 18.904], [3.069, 5.934, 23.238], [3.07, 9.812, 24.712], [10.07, 0.688, 23.236], [10.07, 4.564, 24.713], [3.071, 2.121, 24.767], [6.571, 7.371, 24.765], [1.237, 9.669, 20.638], [1.322, 4.526, 22.756], [10.129, 7.044, 19.236], [10.078, 5.681, 20.954], [3.592, 0.239, 17.444], [6.278, 3.296, 20.158], [8.918, 9.427, 15.805], [8.319, 4.526, 22.757], [8.321, 3.27, 24.34], [10.04, 8.432, 20.846], [10.07, 2.123, 24.764], [3.07, 7.37, 24.762], [4.82, 1.799, 22.95], [10.07, 7.374, 24.764], [6.411, 7.84, 17.449], [2.007, 1.165, 12.598], [3.139, 7.457, 17.671], [8.319, 9.776, 22.752], [6.209, 10.49, 17.281], [9.977, 0.477, 21.046], [8.394, 2.209, 15.236], [3.055, 0.325, 21.024], [8.32, 7.05, 22.948], [3.002, 5.685, 21.13], [6.554, 5.644, 21.115], [6.566, 1.852, 18.628], [6.593, 8.427, 20.768], [8.284, 0.382, 18.946], [9.945, 1.802, 19.364], [6.57, 0.685, 23.239], [4.592, 8.602, 19.182], [3.098, 3.264, 20.15], [10.07, 9.814, 24.706], [1.322, 8.521, 24.336], [4.82, 9.772, 22.755], [1.322, 1.802, 22.949], [8.325, 9.613, 20.674], [1.278, 4.418, 20.549], [4.821, 4.524, 22.754], [6.571, 2.121, 24.766], [6.571, 9.812, 24.711], [4.821, 8.518, 24.338], [0.72, 3.536, 18.582], [8.32, 1.802, 22.948], [3.07, 0.685, 23.24], [4.174, 1.736, 15.805], [1.32, 7.051, 22.947], [4.965, 9.872, 20.716], [10.069, 5.936, 23.24], [4.821, 3.27, 24.338], [0.967, 2.411, 10.482], [4.301, 8.0, 15.454], [0.244, 0.652, 14.706], [8.536, 5.944, 11.612], [4.63, 9.027, 17.129], [1.324, 8.364, 19.116], [7.805, 9.363, 17.381], [2.756, 6.792, 15.724], [4.717, 5.985, 19.273], [4.394, 1.583, 11.238], [2.618, 5.749, 14.089], [10.008, 1.306, 17.247], [1.483, 5.961, 19.243], [10.037, 6.991, 17.178], [1.86, 10.083, 13.815], [9.297, 7.158, 13.742], [5.626, 0.796, 12.608], [10.077, 3.174, 20.827], [8.439, 8.34, 18.978], [10.0, 7.822, 15.424], [8.22, 5.829, 19.167], [2.978, 7.205, 19.496], [4.957, 1.008, 19.531], [9.978, 1.884, 15.627], [1.413, 8.256, 15.088], [2.063, 5.216, 16.765], [2.932, 8.24, 20.966]]}, "structure_after_r2SCAN": {"cell_angstrom": [10.5, 10.5, 30.0], "elements": "O O Si O O O O O O Si Si Si Si O O Si O Si O O O Si Si O O Si O O Si O O O O Si O Si Si O O Si O O O O O O O O Si O O O Si O O O O Si Si Si Si O Si Si O O O O O Si O O Hf O O Hf O Hf Hf O O O Hf Hf O O Hf O Hf O Hf O O O Hf O Hf O O O O O Hf O O O O O O O O O O O O O O O O Hf O O Hf Hf O O O Hf O O Hf Hf O O O Hf O O Hf Hf O Hf Hf Hf O O O O Sn O Sn Sn O O O O O O Sn O Sn O O Sn O Tc O Tc O O O", "tags": "110010010100100011101110111010101001111001101001011001010110000100111010212121212121211122222212111112212222111211112111111211222211222212212122111111111111111111111111111", "positions_angstrom": [[7.259, 1.582, 12.371], [4.355, 8.665, 9.834], [0.344, 5.976, 6.16], [9.718, 9.804, 5.349], [1.578, 3.92, 12.435], [4.152, 6.838, 7.847], [7.251, 0.693, 5.233], [8.464, 3.415, 10.793], [0.529, 8.757, 7.468], [9.177, 7.353, 12.109], [0.458, 9.596, 8.84], [3.5, 6.407, 6.42], [4.756, 5.193, 11.363], [6.832, 5.11, 6.71], [0.654, 3.058, 7.892], [5.507, 4.121, 6.579], [7.066, 10.156, 9.728], [0.91, 4.159, 16.954], [7.898, 5.462, 9.133], [6.113, 8.684, 7.853], [2.896, 2.323, 8.826], [4.212, 3.161, 9.29], [7.802, 4.895, 10.651], [4.323, 5.068, 5.964], [0.21, 7.32, 11.507], [1.254, 8.56, 11.451], [2.908, 3.46, 14.708], [5.189, 3.599, 8.087], [1.294, 2.05, 8.954], [5.562, 2.706, 5.707], [6.278, 4.74, 11.131], [8.28, 10.356, 7.437], [3.283, 0.052, 14.907], [6.818, 10.139, 8.12], [4.544, 0.043, 5.317], [0.991, 2.461, 12.094], [2.73, 4.449, 13.453], [5.179, 9.458, 12.265], [9.53, 9.161, 9.449], [5.759, 1.071, 5.87], [3.595, 9.379, 7.468], [4.759, 6.807, 11.516], [5.166, 2.108, 10.147], [9.48, 6.137, 7.09], [0.456, 1.173, 19.031], [8.721, 3.647, 7.441], [3.735, 7.748, 5.458], [1.523, 9.113, 9.95], [0.486, 8.895, 5.834], [9.922, 2.357, 12.686], [2.125, 3.131, 17.16], [1.92, 6.02, 6.638], [4.563, 8.34, 8.272], [9.11, 0.752, 10.85], [1.916, 9.595, 5.389], [3.879, 4.513, 10.149], [0.292, 7.362, 5.264], [4.317, 8.363, 11.424], [8.481, 9.815, 10.465], [8.717, 0.44, 5.965], [3.476, 9.358, 5.839], [0.119, 4.393, 5.682], [10.071, 3.192, 6.676], [8.619, 2.056, 11.67], [9.642, 1.796, 5.964], [0.574, 0.648, 8.464], [2.775, 8.41, 12.038], [0.532, 9.607, 12.458], [4.177, 4.568, 12.728], [8.234, 5.179, 7.578], [8.336, 8.688, 11.632], [5.866, 0.78, 7.466], [5.767, 6.39, 23.033], [-0.022, 3.65, 15.622], [4.019, 7.504, 22.742], [5.719, 7.522, 19.088], [5.766, 5.017, 24.505], [3.936, 5.001, 20.444], [0.52, 3.726, 24.133], [4.961, 3.082, 17.084], [2.269, 5.018, 24.504], [5.908, 0.887, 20.942], [7.519, 8.977, 24.129], [2.3, 1.932, 18.786], [0.521, 10.232, 22.547], [5.188, 1.746, 14.304], [7.468, 4.865, 20.331], [7.604, 3.493, 18.789], [2.267, 6.39, 23.031], [2.268, 10.267, 24.505], [9.268, 1.144, 23.029], [9.268, 5.02, 24.506], [2.269, 2.576, 24.56], [5.769, 7.826, 24.558], [0.448, 10.131, 20.426], [0.52, 4.981, 22.55], [9.314, 7.523, 19.085], [9.267, 6.138, 20.757], [2.822, 0.73, 17.216], [5.5, 3.771, 20.04], [8.321, 9.819, 15.639], [7.517, 4.982, 22.55], [7.519, 3.726, 24.133], [9.246, 8.902, 20.696], [9.268, 2.578, 24.557], [2.268, 7.826, 24.556], [4.019, 2.255, 22.743], [9.268, 7.829, 24.557], [5.722, 8.365, 17.22], [1.953, 1.392, 12.812], [2.293, 8.029, 17.366], [7.517, 10.231, 22.545], [5.433, 10.968, 16.867], [9.172, 0.957, 20.82], [8.074, 2.364, 14.728], [2.264, 0.795, 20.821], [7.518, 7.506, 22.742], [2.229, 6.066, 20.999], [5.741, 6.143, 20.901], [5.857, 2.346, 18.598], [5.808, 8.903, 20.519], [7.47, 0.885, 18.694], [9.215, 2.311, 19.156], [5.768, 1.141, 23.033], [3.851, 9.118, 18.851], [2.334, 3.728, 19.942], [9.268, 10.27, 24.499], [0.52, 8.977, 24.129], [4.018, 10.228, 22.548], [0.52, 2.258, 22.742], [7.542, 10.096, 20.459], [0.557, 4.876, 20.366], [4.019, 4.979, 22.548], [5.769, 2.576, 24.559], [5.769, 10.268, 24.504], [4.019, 8.974, 24.132], [0.016, 3.951, 18.338], [7.518, 2.257, 22.742], [2.268, 1.141, 23.034], [3.863, 2.065, 15.727], [0.518, 7.506, 22.741], [4.156, 10.304, 20.478], [9.267, 6.392, 23.034], [4.019, 3.725, 24.131], [0.89, 2.314, 10.49], [3.859, 8.003, 15.379], [0.112, 0.753, 14.899], [8.511, 5.98, 11.606], [3.886, 9.507, 16.737], [0.471, 8.892, 18.857], [7.065, 9.881, 17.128], [2.236, 6.972, 15.468], [3.899, 6.487, 19.025], [4.224, 1.676, 11.215], [2.22, 5.933, 13.85], [9.255, 1.782, 17.028], [0.703, 6.472, 19.1], [9.318, 7.344, 17.06], [1.658, 10.266, 13.894], [9.099, 7.303, 13.734], [5.438, 0.91, 12.588], [9.376, 3.646, 20.631], [7.716, 8.883, 18.747], [9.483, 8.236, 15.374], [7.411, 6.345, 18.984], [2.164, 7.741, 19.117], [4.18, 1.434, 19.298], [9.578, 2.098, 15.364], [0.95, 8.542, 15.033], [1.332, 5.639, 16.589], [2.164, 8.697, 20.663]]}, "run_times": ["melt and quench of 2 cells with the learned potential PET-MAD, 64 runs (171 atoms): 4,347 to 7,940 s each on 4 vCPUs (AMD EPYC).", "r²SCAN relaxation, 126 runs (171 atoms): 133 to 1,594 s each on 16 vCPUs (AMD EPYC, Intel Xeon).", "HSE06 single point, 4 runs (171 atoms): 742 to 1,314 s each on 16 vCPUs (AMD EPYC)."]}